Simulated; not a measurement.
{"formula": "MnNb4O12", "space_group": "P1", "property": "lattice thermal conductivity", "of": {"temperature_K": 600}, "method": {"name": "the phonons' Boltzmann equation with three-phonon, four-phonon and isotope scattering but none by spins, and wave-like tunnelling between branches, on forces from r²SCAN+U", "program": "The DFT code, phono3py 4.13 and FourPhonon 1.3, with our own scripts for the force constants", "known_error": "In our test of r²SCAN near 300 K on 7 crystals with such strongly damped phonons, it was typically a factor of 1.4 from the measured value, and mostly too low. None of those was a metal or a magnet, or held hydrogen."}, "notes": ["The crystal is taken as perfectly ordered, and any mixing of its elements on one kind of site, as in a solid solution, would usually lower the conductivity, and greatly if their masses differ widely.", "The conductivity is a mean over directions, for the perfect lattice as it is at 0 K, whether or not that survives to this temperature.", "The force constants were fitted to the forces in 142 randomly displaced supercells, with Born charges found by perturbation theory with PBEsol+U, on the crystal as relaxed in that, with a U of 3.9 eV on Mn.", "The forces are those of the antiferromagnetic state that was calculated, at 0 K. Heat that the spins carry is left out, and so is their scattering of phonons. That scattering would lower the lattice's part, above all where the spins are disordered. In our test at 300 K, MnF₂, MnO and MnTe, and NiO and Fe₂O₃ with a U, came out at 0.7 to 1.4 times their measured conductivities, but Cr₂O₃ at 3.4 times.", "The strongest bonds set the cubic forces' share, which says little of a loosely held atom.", "The carriers' medians are weighted by the heat that each mode carries, and that of the free path needn't be the product of the other two. These medians follow whichever modes still carry the heat, so more scattering can raise them.", "Branches are counted from the lowest at each wavevector.", "The phonons' mesh has 405 wavevectors, and a listed mode's share of the heat is that of all its equivalent wavevectors together. The modes nearest Γ also stand for the longer waves that the mesh misses, so their shares, and those of the lowest frequencies, depend on the mesh.", "Tunnelling between branches is in the conductivity, and is left out of the shares of the heat and of the medians.", "An element's sites are numbered in the order in which the structure lists them.", "The heat capacity and the diffusivity too are the vibrations' alone.", "Wavevectors q are in the reciprocal axes of the conventional cell.", "The remaining notes are on the crystal's structure and ground state.", "In our tests on oxides, the gap in r²SCAN with a U missed measured ones by 0.5 eV on average, and was about as often too wide as too narrow.", "r²SCAN+U can choose the wrong magnetic order, or give one to a crystal that really has none."], "caution": "Some of these results are doubtful; see the notes after them.", "values": {"conductivity_W_per_m_K": 2.6, "conductivity_by_axis_W_per_m_K": {"a": 2.8, "b": 2.8, "c": 2.3}, "principal_conductivities_W_per_m_K": [2.2, 2.7, 2.9], "isotopically_pure_conductivity_W_per_m_K": 2.6, "conductivity_in_100_nm_grains_W_per_m_K": 2.2, "conductivity_by_axis_within_one_100_nm_grain_W_per_m_K": {"a": 2.4, "b": 2.4, "c": 1.9}, "frequency_below_which_heat_is_carried_in_100_nm_grains_cm-1": {"50%": 68, "90%": 186}, "percent_of_heat_by_the_lowest_three_branches_in_100_nm_grains": 74, "lattice_thermal_diffusivity_mm2_per_s": 0.86, "isochoric_heat_capacity_MJ_per_m3_K": 3.04, "heat_carriers": {"median_free_path_nm": 14, "median_speed_km_per_s": 3.1, "median_lifetime_ps": 3.8, "percent_of_heat_capacity_that_carries_half_the_heat": 0.51}, "frequency_below_which_heat_is_carried_cm-1": {"50%": 61, "90%": 144}, "percent_of_heat_by_frequency_cm-1": {"0 to 50": 39, "50 to 100": 41, "100 to 150": 10, "150 to 200": 2, "200 to 250": 1, "250 to 300": 1, "over 300": 5}, "percent_of_heat_by_branch": {"1": 32, "2": 27, "3": 20, "4": 6, "5": 4, "6": 1, "7 to 51": 10}, "modes_that_carry_the_most_heat": [{"branch": 1, "at": "q = (1/9, 0, 0)", "equivalent_wavevectors": 2, "frequency_cm-1": 23, "speed_km_per_s": 3.2, "lifetime_ps": 43, "percent_of_heat": 3.9}, {"branch": 1, "at": "q = (0, 1/9, 0)", "equivalent_wavevectors": 2, "frequency_cm-1": 21, "speed_km_per_s": 3.3, "lifetime_ps": 39, "percent_of_heat": 3.3}, {"branch": 2, "at": "q = (0, 0, 1/5)", "equivalent_wavevectors": 2, "frequency_cm-1": 30, "speed_km_per_s": 2.9, "lifetime_ps": 33, "percent_of_heat": 3.2}, {"branch": 3, "at": "q = (0, 1/9, 0)", "equivalent_wavevectors": 2, "frequency_cm-1": 42, "speed_km_per_s": 6.2, "lifetime_ps": 11, "percent_of_heat": 3.2}, {"branch": 1, "at": "q = (0, 0, 1/5)", "equivalent_wavevectors": 2, "frequency_cm-1": 25, "speed_km_per_s": 2.9, "lifetime_ps": 28, "percent_of_heat": 2.7}, {"branch": 3, "at": "q = (1/9, 0, 0)", "equivalent_wavevectors": 2, "frequency_cm-1": 42, "speed_km_per_s": 5.5, "lifetime_ps": 9.1, "percent_of_heat": 2.5}, {"branch": 3, "at": "q = (0, 0, 1/5)", "equivalent_wavevectors": 2, "frequency_cm-1": 58, "speed_km_per_s": 6.0, "lifetime_ps": 4.8, "percent_of_heat": 2.0}, {"branch": 3, "at": "q = (0, 1/9, 1/5)", "equivalent_wavevectors": 2, "frequency_cm-1": 67, "speed_km_per_s": 5.9, "lifetime_ps": 5.3, "percent_of_heat": 1.7}], "heat_capacity_weighted_anharmonic_linewidth_percent_of_frequency": 5.4, "cubic_forces_at_classical_thermal_displacements_percent_of_harmonic": 20, "four_phonon_percent_of_heat_carrying_phonons_scattering": 12, "tunnelling_percent_of_conductivity": 28}, "structure": {"cell": {"a": 5.067, "b": 5.544, "c": 7.592, "alpha": 83.86, "beta": 88.9, "gamma": 89.72}, "sites": [["Mn", "1a", 0.0003, -0.001, 0.0002], ["Nb", "1a", 0.0119, 0.6032, 0.7944], ["Nb", "1a", 0.4707, 0.1175, 0.2945], ["Nb", "1a", 0.5098, 0.1384, 0.7801], ["Nb", "1a", 0.9732, 0.6076, 0.3171], ["O", "1a", 0.1029, 0.6827, 0.0587], ["O", "1a", 0.1865, 0.9547, 0.7784], ["O", "1a", 0.1899, 0.3416, 0.3588], ["O", "1a", 0.2998, 0.8417, 0.3687], ["O", "1a", 0.3232, 0.138, 0.055], ["O", "1a", 0.3353, 0.4616, 0.7553], ["O", "1a", 0.6047, 0.1281, 0.5534], ["O", "1a", 0.6851, 0.4496, 0.2565], ["O", "1a", 0.7236, 0.8578, 0.8804], ["O", "1a", 0.8155, 0.9711, 0.2159], ["O", "1a", 0.8363, 0.3024, 0.8892], ["O", "1a", 0.8769, 0.6437, 0.5706]], "relaxed_in": "r²SCAN+U (U = 1.7 eV on Mn)", "starting_structure": "a calculated one from the Materials Project"}, "ground_state": {"method": "r²SCAN+U", "program": "dft", "energy_above_hull_meV_per_atom": 53, "magnetic_order": "antiferromagnetic"}, "notes_on_the_results": {"notes": ["The direction of the lowest principal value lies 13° from the normal to a and b.", "The conductivity would be 10% higher without four-phonon scattering, and unchanged in the relaxation-time approximation.", "Our own correction for the longest sound waves, which phono3py's mesh samples poorly, gives 12% of the conductivity.", "The grains' walls are taken to scatter every phonon. The conductivity in grains includes 0.72 W/(m K) of tunnelling, which was calculated again with the walls' scattering added to the modes' widths. The values by axis within one grain include tunnelling.", "Tunnelling isn't calculated again for the mean values without four-phonon scattering and with one isotope of each element, but is held at 0.72 W/(m K).", "By the fitted force constants, the lowest optical mode at Γ is 71 cm⁻¹, with 85% of its kinetic energy on Nb (22% on Nb4 and 22% on Nb2) and 14% on O; and the lowest mode of the waves that double the cell, at q = (1/2, 1/2, 0), is 42 cm⁻¹, with 86% of its kinetic energy on Nb (44% on Nb1 and 35% on Nb3) and 13% on O. A mode can be low because its atoms are heavy, so these shares needn't show which atom is held most loosely.", "At 600 K its phonons are strongly damped. Heat then also shifts their frequencies, which is left out, and can change the value by a third or more.", "A separate calculation of its harmonic spectrum, by frozen waves, found no imaginary mode at its own wavevectors."]}, "run_times": {"this_property": ["Drawing of randomly displaced supercells: 9 s on 4 vCPUs (AMD EPYC).", "r²SCAN+U single point, 146 runs (spin-polarised): from 14 s (136 atoms, 2 k-points) to 3.2 min (170 atoms, 4 k-points) on 16 vCPUs, summing to 2.3 h.", "PBEsol+U single point, 2 runs (34 atoms, spin-polarised): 37 s (3×3×3 k-mesh) and 2.0 min (100 k-points) on 16 vCPUs (Intel Xeon).", "PBEsol+U relaxation (34 atoms, 3×3×3 k-mesh, spin-polarised, 7 steps): 46 s on 16 vCPUs (Intel Xeon).", "PBEsol+U single point with band energies, 3 runs (34 atoms, 100 k-points, spin-polarised): from 76 s (bands at 59 k-points) to 3.5 min (bands at 125 k-points) on 16 vCPUs (Intel Xeon), summing to 6.9 min.", "PBEsol+U DFPT permittivity and Born charges with their ground state (34 atoms, 45 k-points, further k-points of its own for the field's response, spin-polarised): 4.7 min on 16 vCPUs (Intel Xeon).", "phono3py and FourPhonon, phonon Boltzmann transport with three-phonon scattering and randomly sampled four-phonon processes, after a fit of force constants to given forces (17 atoms, 405 three-phonon q-points): 30 min on 32 vCPUs (AMD EPYC).", "Together these used 57 vCPU-hours."]}}